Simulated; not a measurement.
{"formula": "Pd2N2F3", "space_group": "C2/m", "property": "a calculation that gave no result", "of": {"calculation": "magnetocrystalline anisotropy", "settings": {"functional": "r2SCAN", "self-consistent": false}}, "method": {"name": "magnetocrystalline anisotropy, for the crystal as relaxed in r²SCAN+rVV10", "program": "dft"}, "notes": ["The remaining notes are on the crystal's structure and ground state.", "Without a U, the gap in r²SCAN+rVV10 of a compound with moments on an open d shell can be several times too narrow.", "r²SCAN+rVV10 can choose the wrong magnetic order, or give one to a crystal that really has none."], "caution": "The crystal's structure or ground state is in some doubt; see the notes after the results.", "structure": {"cell": {"a": 6.68, "b": 5.425, "c": 6.08, "beta": 106.27}, "sites": [["Pd", "4i", 0.2585, 0, 0.8833], ["N", "4i", 0.0663, 0, 0.5789], ["F", "2a", 0, 0, 0], ["F", "4i", 0.4612, 0, 0.2057]], "relaxed_in": "r²SCAN+rVV10", "starting_structure": "a calculated one from the Alexandria database"}, "ground_state": {"method": "r²SCAN+rVV10", "program": "dft", "energy_above_hull_meV_per_atom": 158, "magnetic_order": "antiferromagnetic"}, "notes_on_the_results": {"notes": ["The anisotropy is not settled, since second variation couldn't be solved, and self-consistent runs alone aren't made for an order of so low a symmetry. The finest k-mesh has 80 points, with a smearing of 0.05 eV.", "The remaining notes are on the crystal's structure and ground state.", "The crystal's relaxation began in space group P-1 with 7 atoms in the primitive cell, and ended within 0.03 Å of the higher symmetry of space group C2/m.", "The crystal's strongest bonds, judged by their lengths, formed layers before its relaxation, and now form a three-dimensional network."]}, "run_times": {"this_calculation": ["r²SCAN single point with force-theorem magnetic anisotropy, stopped by an error (14 atoms, 80 k-points, spin-polarised): 33 s on 16 vCPUs (AMD EPYC).", "r²SCAN single point (14 atoms, 80 k-points, spin-polarised): 12 s on 16 vCPUs (AMD EPYC).", "pymatgen, Ewald sums of magnetic dipoles: 1 s on 4 vCPUs (AMD EPYC).", "Together these used 12 vCPU-minutes."]}}